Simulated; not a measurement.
{"formula": "BiCl3", "space_group": "Pnma", "property": "electric field gradients and quadrupole couplings", "method": {"name": "r²SCAN+rVV10", "program": "dft", "known_error": "In our tests on 74 crystals, 83 quadrupole couplings of various elements lay typically 10% from the measured ones, and within 25% four times in five, though small ones can be far off."}, "notes": ["The gradients are for atoms at rest. Vzz is the tensor's principal value of largest size. A coupling is the size of eQVzz/h, for the isotope's tabulated quadrupole moment Q (Stone, IAEA, INDC(NDS)-0833, 2021, and for Bi arXiv:2503.19488). A site's number counts its element's sites in the structure's order. The gradients are calculated with harder PAW data than usual, which can change the gradients at elements other than Bi by about a tenth.", "Spin–orbit coupling is left out, which can move the gradients at and beside Bi. In our tests it moved some heavy elements' by next to nothing, and Bi's in Bi₂Se₃ by over half.", "The remaining notes are on the crystal's structure and ground state.", "A measured crystal that otherwise matches it is reported with a distortion to a lower symmetry, which the calculated one lacks.", "A real form can lie above another if it is made at high pressure or temperature. DFT can also misrank two forms, as r²SCAN puts rutile above anatase, and hcp Co above bcc.", "Without spin–orbit coupling, the gap in r²SCAN+rVV10 of a compound of Pb, Bi or Po can be far wider than the real one, as it is in PbTe and Bi₂Te₃.", "With spin–orbit coupling a gap in r²SCAN+rVV10 is usually too narrow, so it needn't be nearer the real one than the gap without."], "caution": "Some of these results are doubtful; see the notes after them.", "structure": {"cell": {"a": 7.525, "b": 8.826, "c": 6.256}, "sites": [["Bi", "4c", 0.07, 0.25, 0.0145], ["Cl", "4c", 0.4545, 0.25, 0.8638], ["Cl", "8d", 0.1757, 0.5619, 0.8569]], "relaxed_in": "r²SCAN+rVV10", "starting_structure": "a measured one from the Crystallography Open Database"}, "values": {"sites": {"Bi": {"Vzz_1e21_V_per_m2": -21.4, "asymmetry": 0.77, "Vzz_axis": "at 40° to its shortest bond (to Cl)", "isotope": "209Bi", "quadrupole_coupling_size_MHz": 218, "highest_NQR_line_MHz": 34.6}, "Cl1": {"Vzz_1e21_V_per_m2": 17.6, "asymmetry": 0.4, "isotope": "35Cl", "quadrupole_coupling_size_MHz": 34.7, "highest_NQR_line_MHz": 17.8}, "Cl2": {"Vzz_1e21_V_per_m2": 11.6, "asymmetry": 0.96, "isotope": "35Cl", "quadrupole_coupling_size_MHz": 22.9, "highest_NQR_line_MHz": 13.1}}}, "ground_state": {"method": "r²SCAN+rVV10", "program": "dft", "energy_above_hull_meV_per_atom": 10, "magnetic_order": "none"}, "notes_on_the_results": {"notes": ["By Löwdin's projections, Bi's p orbital along the axis of Vzz holds 0.66 electrons, and the two across it 0.59 each on average. These counts move charge from anions to cations, so they compare only between sites with like neighbours, and to about 0.03 electron. In our tests an imbalance of under 0.2 electron followed the gradient poorly.", "Where the asymmetry is near 1, Vzz's sign and axis say little.", "The remaining notes are on the crystal's structure and ground state.", "Its volume ends 6% smaller than in the measured structure from which it began, which is beyond the usual error.", "The crystal's relaxation began in space group Pna2_1 with 16 atoms in the primitive cell, and ended within 0.03 Å of the higher symmetry of space group Pnma.", "The crystal lies 10 meV per atom above another structure of this formula, one from our own calculations in space group Cmc2_1."]}, "run_times": {"this_property": ["r²SCAN+rVV10 single point with electric field gradients (16 atoms, 96 k-points, 800 eV cutoff): 28 s on 16 vCPUs (AMD EPYC).", "r²SCAN+rVV10 single point (16 atoms, 96 k-points): 17 s on 16 vCPUs (AMD EPYC).", "Together these used 12 vCPU-minutes."]}}